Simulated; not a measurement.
{"formula": "Ba2MnScS5", "space_group": "Cmc2_1", "property": "surface energy and band edges", "of": {"face": "(0 0 1)", "terminations": ["half a plane of Ba, with S at 0.48 Å beneath it as cut", "half a plane of Ba, with S at 1.15 Å beneath it as cut"]}, "method": {"name": "r²SCAN+rVV10 on a slab", "program": "dft"}, "notes": ["The cut leaves half of one plane on each side, and a face that ends in a whole plane can have very different values.", "The cut breaks 16.8 Ba–S (3.09 to 3.56 Å) bonds per nm², for the two new faces together.", "The slab's two sides differ, so its energy and stress are their means, and any pair of numbers is in the order of the terminations.", "The slab is bare and stoichiometric. A learned potential (PET-OMat) chose its cut.", "The remaining notes are on the crystal's structure and ground state.", "Without a U, the gap in r²SCAN+rVV10 of a compound with moments on an open d shell can be several times too narrow.", "r²SCAN+rVV10 can choose the wrong magnetic order, or give one to a crystal that really has none."], "caution": "Some of these results are doubtful; see the notes after them.", "structure": {"cell": {"a": 4.081, "b": 17.463, "c": 12.451}, "sites": [["Ba", "4a", 0, 0.1255, 0], ["Ba", "4a", 0, 0.1276, 0.3622], ["Mn", "4a", 0, 0.4394, 0.2486], ["Sc", "4a", 0, 0.2004, 0.6684], ["S", "4a", 0, 0.0382, 0.6701], ["S", "4a", 0, 0.3085, 0.0388], ["S", "4a", 0, 0.3123, 0.3121], ["S", "4a", 0, 0.3396, 0.6799], ["S", "4a", 0, 0.4964, 0.4075]], "relaxed_in": "r²SCAN+rVV10", "starting_structure": "a calculated one from the Alexandria database", "slab": {"atoms": 72, "thickness_A": 24.9, "surface_cell": {"a": 8.16, "b": 8.97, "gamma": 76.9}}}, "values": {"mean_surface_energy_J_per_m2": null, "ionisation_energy_eV": null, "electron_affinity_eV": null}, "ground_state": {"method": "r²SCAN+rVV10", "program": "dft", "energy_above_hull_meV_per_atom": 63, "magnetic_order": "antiferromagnetic"}, "notes_on_the_results": {"notes": ["As cut, the slab has an electric field inside, from a polar cut or from charge that passes between its sides, and it wasn't relaxed. Another termination of this face needn't have one. Such a field tilts a slab's levels, and makes its energy depend on its thickness. So its figures are unreliable, and none is given as a value."], "on_the_method": {"known_error": "None applies, since it gives no value."}}, "run_times": {"this_property": ["The learned potential PET-OMat, first guess at the structure, which DFT may not use (36 atoms): 11 s on 4 vCPUs (AMD EPYC).", "The learned potential PET-OMat, screening and relaxations of candidate slabs, 4 runs: from 2.0 min (at most 96 atoms, 1 face) to 3.8 min (at most 200 atoms, 6 faces) on 16 vCPUs, summing to 12 min.", "r²SCAN+rVV10 relaxation in a fixed cell, 8 runs (spin-polarised, cell with vacuum): from 2.6 min (36 atoms, 9 k-points, 6 steps) to 11 min (72 atoms, 25 k-points, 6 steps) on 16 vCPUs, summing to 44 min.", "r²SCAN+rVV10 relaxation in a fixed cell (108 atoms, 15 k-points, spin-polarised, cell with vacuum, 8 steps): 16 min on 32 vCPUs (Intel Xeon).", "r²SCAN+rVV10 single point, 16 runs (spin-polarised): from 39 s (72 atoms, 6 k-points, cell with vacuum) to 11 min (36 atoms, 49 k-points, cell with vacuum) on 16 vCPUs, summing to 69 min.", "r²SCAN+rVV10 single point, 3 runs (108 atoms, spin-polarised, cell with vacuum): from 8.0 min (35 k-points) to 13 min (28 k-points) on 32 vCPUs (Intel Xeon), summing to 33 min.", "r²SCAN+rVV10 single point with band energies (108 atoms, 35 k-points, bands at 14 k-points, spin-polarised, cell with vacuum): 17 min on 32 vCPUs (Intel Xeon).", "r²SCAN+rVV10 single point with band energies, 2 runs (36 atoms, bands at 1 k-point, spin-polarised): 11 s (8 k-points) and 11 s (24 k-points) on 16 vCPUs.", "HSE06 single point with band energies, 2 runs (36 atoms, 8 k-points, bands at 3 k-points, spin-polarised): 2.0 to 2.3 min each on 32 vCPUs (Intel Xeon).", "PBEsol+U single point, 2 runs (36 atoms, 4 k-points, spin-polarised): 20 to 25 s each on 4 vCPUs (AMD EPYC).", "PBEsol+U search for the lowest filling of the orbitals (36 atoms, 4 k-points, spin-polarised, light settings): 25 s on 4 vCPUs (AMD EPYC).", "HSE06 single point (72 atoms, 6 k-points, spin-polarised, cell with vacuum): 28 min on 32 vCPUs (Intel Xeon).", "HSE06 single point (36 atoms, 9 k-points, spin-polarised, cell with vacuum): 5.4 min on 16 vCPUs (AMD EPYC).", "Together these used 87 vCPU-hours.", "These runs were for 4 cuts of its faces together."]}}